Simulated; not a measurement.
{"formula": "Hf2RhAu", "space_group": "C2/m", "property": "relaxed structure and formation energy", "method": {"name": "r²SCAN", "program": "our DFT code", "known_error": "On alloys and other crystals with few anions or none in our tests, it missed measured formation enthalpies by 0.05 eV per atom and volumes by 1.5% on average. Its competing phases and elements may have used any of our builds. Put on one zero, their energies agreed within 0.13 meV per atom in nine of ten, but about one magnetic run in fifty ended in another state."}, "notes": ["A learned potential took the relaxation's first steps, and DFT finished it. No distortion of lower symmetry was looked for, except any that an order of spins or orbitals brings, so the crystal may be unstable against one.", "The values with spin–orbit coupling rest on a further run, with no atom moved. All the others leave it out. In our tests on six compounds, our DFT code and VASP differed by 0.01 eV per atom on average in the coupling's effect on the formation energy.", "The hull is built from a list of measured and predicted phases of these elements, in the same method. Most of those were relaxed by a learned potential and then loosely by DFT, which in a few left the potential's cell as it was.", "In our tests the cohesive energies of 22 transition metals missed by 0.4 eV per atom on average, and a compound carries its elements' errors in proportion.", "The states at the Fermi level are averaged over about 0.1 eV.", "A label such as Hf1 counts that element's sites, in the structure's order.", "The formation energy is relative to hcp Hf, fcc Rh and fcc Au.", "Our list of phases has no other structure of this formula, so none was compared."], "values": {"formation_energy_eV_per_atom": -0.77, "energy_above_hull_meV_per_atom": 0, "cohesive_energy_eV_per_atom": 6.17, "band_gap_eV": 0.0, "states_at_fermi_level_per_eV_per_atom": 0.51, "unenhanced_sommerfeld_coefficient_mJ_per_K2_per_mol_of_atoms": 1.21, "density_g_per_cm3": 14.51, "volume_Å3_per_atom": 18.79, "magnetic_order": "none", "formation_energy_with_spin_orbit_eV_per_atom": -0.796, "band_gap_with_spin_orbit_eV": 0.0, "states_at_fermi_level_with_spin_orbit_per_eV_per_atom": 0.52, "dimensions_of_bonding": 3, "is_polar": false, "nearest_neighbours_Å": {"Hf–Rh": 2.7, "Hf–Au": 2.83}, "neighbours": {"Hf1": "4 Rh (2 at 2.70 and 2 at 2.88 Å), 3 Au (1 at 2.83 and 2 at 2.87 Å) and 8 Hf at 3.32 to 3.79 Å", "Hf2": "3 Rh (1 at 2.70 and 2 at 2.71 Å), 4 Au (2 at 2.89 and 2 at 3.00 Å) and 6 Hf (2 at 3.32, 2 at 3.33 and 2 at 3.52 Å)", "Rh": "7 Hf (3 at 2.70, 2 at 2.71 and 2 at 2.88 Å), 1 Au at 2.89 Å and 1 Rh at 2.91 Å", "Au": "7 Hf at 2.83 to 3.00 Å, 3 Au (1 at 2.89 and 2 at 3.32 Å) and 1 Rh at 2.89 Å"}, "lowest_mixture_of_other_formulas": [{"formula": "HfAu", "space_group": "P4/nmm", "share_of_atoms": 0.5, "formation_energy_eV_per_atom": -0.584, "structure_is_from": "the Materials Project"}, {"formula": "HfRh", "space_group": "Cmcm", "share_of_atoms": 0.5, "formation_energy_eV_per_atom": -0.946, "structure_is_by_analogy": true}], "energy_above_that_mixture_meV_per_atom": -5}, "structure": {"cell": {"a": 13.512, "b": 3.315, "c": 8.732, "beta": 129.78}, "sites": [["Hf", "4i", 0.1356, 0, 0.2469], ["Hf", "4i", 0.1489, 0, 0.7859], ["Rh", "4i", 0.4086, 0, 0.0355], ["Au", "4i", 0.4082, 0, 0.5334]], "relaxed_in": "r²SCAN", "before_relaxation": {"source": "a guess, made by putting other elements into another crystal's structure, and relaxing or resizing it with learned potentials", "space_group": "C2/m", "cell": {"a": 13.416, "b": 3.325, "c": 8.766, "beta": 129.91}, "sites": [["Hf", "4i", 0.1367, 0, 0.2469], ["Hf", "4i", 0.1512, 0, 0.7866], ["Rh", "4i", 0.4102, 0, 0.0377], ["Au", "4i", 0.4105, 0, 0.5366]]}}, "notes_on_the_results": {"notes": ["The relaxed crystal is itself among the listed phases, one built by analogy with a form of Hf₂RhPd.", "No lower state came from starting with parallel spins."]}, "run_times": {"relaxation_and_ground_state": ["The learned potential PET-MAD, first guess at the structure, which DFT may not use (8 atoms): 12 s on 4 vCPUs (AMD EPYC).", "Our DFT code, r²SCAN single point, 4 runs (8 atoms): from 17 s (81 k-points, spin-polarised) to 31 s (216 k-points, spin-polarised, light settings) on 4 vCPUs (AMD EPYC), summing to 95 s.", "Our DFT code, r²SCAN single point (8 atoms, 648 k-points): 15 s on 16 vCPUs (AMD EPYC).", "Our DFT code, r²SCAN relaxation, 2 runs (8 atoms): 20 s (288 k-points, 7 steps) and 22 s (648 k-points, 4 steps) on 16 vCPUs (AMD EPYC).", "Our DFT code, r²SCAN single point with band energies (8 atoms, 288 k-points, bands at 414 k-points): 26 s on 16 vCPUs (Intel Xeon).", "Our DFT code, r²SCAN single point with density of states (8 atoms, 135 k-points, 1,080-point k-mesh for the density of states): 14 s on 16 vCPUs (AMD EPYC).", "Our DFT code, r²SCAN+SOC single point with density of states (8 atoms, 135 k-points, 1,080-point k-mesh for the density of states): 56 s on 16 vCPUs (AMD EPYC).", "Together these used 48 vCPU-minutes."]}}